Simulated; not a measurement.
{"formula": "MnFeGe", "space_group": "P6_3/mmc", "property": "orbital make-up of the electronic states", "method": {"name": "r²SCAN, with Löwdin's projections of the states", "program": "our DFT code", "known_error": "In our tests on 61 crystals, our DFT code and VASP agreed within 0.05 eV on a centre and 1 point on a share nine times in ten, but another choice of orbitals often changes a share by 10 to 60% of itself, and typically moves a centre by 0.1 eV, or by 0.3 for an early metal's d and 0.7 for a metal's p."}, "notes": ["Our DFT code projects the states on free atoms' orbitals, made orthogonal by Löwdin's method, and our own script averages over energy, so counts and shares are approximate.", "A shell's centre is the mean energy of the middle 80% of its filled states, over all its element's atoms, and its marks are the means around their 10% and 90% points. Its count includes its share of the bonds, so a formally empty shell has one too.", "Energies are from the Fermi level, and states are counted down to −12 eV, or −17 for Ge 4s and Ge 4p. A shell may have gaps between its marks, so its centre is a mean and needn't be a level. Weight in a distant band can pull a mark far out, and the centre too.", "Densities of states are of both spins, and are converged to about 5%, except beside narrow peaks and in dips. Those at the Fermi level are averaged over about 0.1 eV, so beside a steep edge they take in its tail.", "The rest of the states lies in shells that aren't named, such as most elements' outer s, or in no orbital, as between the atoms. Most metals' empty p shells aren't projected on, so their neighbours' counts and shares take in part of that weight.", "The remaining notes are on the crystal's structure and ground state.", "A crystal with this formula and space group has been made, but this one began from another, predicted structure, and needn't have the same arrangement of atoms.", "r²SCAN puts the magnetic metals Cr, Fe and Co too low in energy beside many of their compounds, so one that has been made can seem unstable, most of all where that element is among its competing phases.", "r²SCAN can give a metal moments that are too large, or that the real one lacks, and can choose the wrong order.", "r²SCAN's large moments on Mn made several metals' volumes over 5% too large in our tests."], "caution": "The crystal's structure or ground state is in some doubt; see the notes after the results.", "values": {"filled_shells": {"Mn 3d": {"electrons_per_atom": 5.8, "centre_eV": -2.94, "lower_mark_eV": -5.1, "upper_mark_eV": -1.0}, "Fe 3d": {"electrons_per_atom": 6.8, "centre_eV": -2.5, "lower_mark_eV": -4.5, "upper_mark_eV": -0.8}, "Ge 4s": {"electrons_per_atom": 1.5, "centre_eV": -9.97, "lower_mark_eV": -11.6, "upper_mark_eV": -5.4}, "Ge 4p": {"electrons_per_atom": 3.3, "centre_eV": -4.38, "lower_mark_eV": -6.9, "upper_mark_eV": -1.6}}, "states_at_the_fermi_level_per_eV_per_atom": 0.49, "mean_states_per_eV_per_atom_in_ranges_from_the_fermi_level": {"−1.5 to 0 eV": 0.75, "−0.3 to 0 eV": 0.6, "0 to 0.3 eV": 0.43, "0 to 1.5 eV": 0.66}, "shares_at_the_fermi_level_percent": {"Fe 3d": 43, "Mn 3d": 33, "Ge 4p": 13, "Ge 4s": 3, "the rest": 8}, "states_at_the_fermi_level_per_eV_per_atom_of_its_element": {"Mn 3d": 0.48, "Fe 3d": 0.63, "Ge 4s": 0.043, "Ge 4p": 0.19}}, "structure": {"cell": {"a": 4.238, "c": 5.076}, "sites": [["Mn", "2c", "1/3", "2/3", 0.25], ["Fe", "2a", 0, 0, 0], ["Ge", "2d", "1/3", "2/3", 0.75]], "relaxed_in": "r²SCAN", "starting_structure": "a calculated one from the Open Quantum Materials Database"}, "ground_state": {"method": "r²SCAN", "program": "our DFT code", "energy_above_hull_meV_per_atom": 84, "magnetic_order": "ferromagnetic"}, "notes_on_the_results": {"notes": ["Within 1.5 eV of the Fermi level the density of states, per eV and atom and averaged over about 0.1 eV, is highest (1.15) at −1.35 eV. Within 1.5 eV of the Fermi level it is lowest (0.41) at +0.15 eV.", "The remaining notes are on the crystal's structure and ground state.", "The crystal lies 84 meV per atom above another structure of this formula, one built by analogy with a form of MnNiGe, in space group Pnma."]}, "run_times": {"this_property": ["Our DFT code, r²SCAN single point with density of states (6 atoms, 700 k-points, 4,212-point k-mesh for the density of states, spin-polarised): 27 s on 16 vCPUs (Intel Xeon)."]}}